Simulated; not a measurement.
{"formula": "CoNi14Al", "space_group": "Amm2", "property": "plasma frequency and Fermi velocity", "method": {"name": "r²SCAN", "program": "The DFT code and BoltzTraP2 26.3.1", "known_error": "In our tests on 28 metals, its plasma frequencies missed the measured ones by 13% in the median and were mostly too high, most of all in the magnets Fe and FeSn, at 1.7 and 2.6 times the measured."}, "notes": ["BoltzTraP2 interpolated the bands from 3726 irreducible k-points. The sums over the Fermi surface are at 300 K, without spin–orbit coupling. The plasma frequency is Drude's, unscreened. All electrons are taken to have one mean free path λ, which isn't calculated. Correlations that make electrons heavier are left out.", "These are the figures of the magnetic order that is given, and can change much with that order.", "The remaining notes are on the crystal's structure and ground state.", "r²SCAN puts the magnetic metals Cr, Fe and Co too low in energy beside many of their compounds, so one that has been made can seem unstable, most of all where that element is among its competing phases.", "r²SCAN can give a metal moments that are too large, or that the real one lacks, and can choose the wrong order."], "values": {"plasma_frequency_eV": 5.09, "rms_fermi_velocity_1e5_m_per_s": 3.12, "resistivity_times_mean_free_path_1e-16_ohm_m2": 8.35, "lowest_plasma_frequency_eV": 4.65, "highest_plasma_frequency_eV": 5.3, "resistivity_times_mean_free_path_along_best_axis_1e-16_ohm_m2": 7.21, "resistivity_times_mean_free_path_along_worst_axis_1e-16_ohm_m2": 11.3, "spin_polarisation_of_current_percent": 61}, "structure": {"cell": {"a": 8.076, "b": 4.939, "c": 8.551}, "sites": [["Co", "2a", 0, 0, 0], ["Ni", "2b", 0.5, 0, 0.1692], ["Ni", "2b", 0.5, 0, 0.6699], ["Ni", "4c", 0.2491, 0, 0.837], ["Ni", "4c", 0.2512, 0, 0.3364], ["Ni", "4d", 0, 0.2492, 0.7514], ["Ni", "4e", 0.5, 0.2503, 0.4186], ["Ni", "8f", 0.25, 0.2489, 0.0863], ["Al", "2a", 0, 0, 0.5014]], "relaxed_in": "r²SCAN", "starting_structure": "a calculated one from the Alexandria database"}, "ground_state": {"method": "r²SCAN", "program": "dft", "energy_above_hull_meV_per_atom": 45, "magnetic_order": "ferromagnetic"}, "notes_on_the_results": {"notes": ["The plasma frequency is 5.30 eV along c, 5.29 along b and 4.65 along a, with a root mean square of 5.09.", "The resistivity times λ is 7.21 × 10⁻¹⁶ Ω m² along c, 7.57 along b and 11.3 along a, with a harmonic mean of 8.35.", "The mean plasma frequency is 4.57 eV for the majority spin and 2.24 eV for the minority spin, which add in squares. In these sums the two spins have 0.17 and 0.91 states per eV and atom, with root-mean-square velocities of 7.06 and 1.50 × 10⁵ m/s. With one relaxation time, the current's spin polarisation is 61%, in favour of the majority spin."]}, "run_times": {"this_property": ["r²SCAN single point with band energies, 33 runs (16 atoms, 1,372 k-points, spin-polarised): from 92 s (bands at 181 k-points) to 5.8 min (bands at 160 k-points) on 16 vCPUs, summing to 96 min.", "BoltzTraP2, band interpolation and Boltzmann transport, 4 runs (16 atoms): from 25 s (27 bands, 93 irreducible k-points) to 34 s (28 bands, 1,379 irreducible k-points) on 4 vCPUs, summing to 2.1 min.", "BoltzTraP2, band interpolation and Boltzmann transport (16 atoms, 29 bands, 3,726 irreducible k-points): 92 s on 32 vCPUs (AMD EPYC).", "Together these used 26 vCPU-hours."]}}